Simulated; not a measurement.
{"formula": "Ac3Nb2N5S2", "space_group": "I4/mmm", "property": "electric field gradients and quadrupole couplings", "method": {"name": "r²SCAN", "program": "dft", "known_error": "In our tests on 74 crystals, 83 quadrupole couplings of various elements lay typically 10% from the measured ones, and within 25% four times in five, though small ones can be far off."}, "notes": ["The gradients are for atoms at rest. Vzz is the tensor's principal value of largest size. A coupling is the size of eQVzz/h, for the isotope's tabulated quadrupole moment Q (Stone, IAEA, INDC(NDS)-0833, 2021). A site's number counts its element's sites in the structure's order.", "We haven't compared a gradient at Ac1 and Ac2 with measurement, so the known error doesn't cover it.", "The values leave out spin–orbit coupling."], "caution": "The crystal's structure or ground state is in some doubt; see the notes after the results.", "structure": {"cell": {"a": 4.165, "c": 23.845}, "sites": [["Ac", "2a", 0, 0, 0], ["Ac", "4e", 0, 0, 0.1666], ["Nb", "4e", 0, 0, 0.4178], ["N", "2b", 0, 0, 0.5], ["N", "8g", 0, 0.5, 0.0905], ["S", "4e", 0, 0, 0.2993]], "relaxed_in": "r²SCAN", "starting_structure": "a calculated one from the Alexandria database"}, "values": {"sites": {"Ac1": {"Vzz_1e21_V_per_m2": -5.03, "asymmetry": 0.0}, "Ac2": {"Vzz_1e21_V_per_m2": 5.28, "asymmetry": 0.0}, "Nb": {"Vzz_1e21_V_per_m2": 13.8, "asymmetry": 0.0, "Vzz_axis": "along c (towards a neighbouring N)", "isotope": "93Nb", "quadrupole_coupling_size_MHz": 107, "highest_NQR_line_MHz": 17.8}, "N1": {"Vzz_1e21_V_per_m2": -1.89, "asymmetry": 0.0, "isotope": "14N", "quadrupole_coupling_size_MHz": 0.936, "highest_NQR_line_MHz": 0.702}, "N2": {"Vzz_1e21_V_per_m2": 1.68, "asymmetry": 0.74, "isotope": "14N", "quadrupole_coupling_size_MHz": 0.832, "highest_NQR_line_MHz": 0.778}, "S": {"Vzz_1e21_V_per_m2": 2.84, "asymmetry": 0.0, "isotope": "33S", "quadrupole_coupling_size_MHz": 4.77, "highest_NQR_line_MHz": 2.39}}}, "ground_state": {"method": "r²SCAN", "program": "dft", "energy_above_hull_meV_per_atom": 0, "magnetic_order": "none"}, "notes_on_the_results": {"notes": ["By Löwdin's projections, Nb's d orbitals hold 3.40 electrons, and dxy + dx²−y² − (dxz + dyz)/2 − dz² is +0.04, with z along the axis of Vzz. These counts move charge from anions to cations, so they compare only between sites with like neighbours, and to about 0.03 electron. A positive imbalance makes Vzz more positive, but uneven p orbitals, which aren't counted, often outweigh it.", "The remaining notes are on the crystal's structure and ground state.", "In r²SCAN, a gap as narrow as this crystal's is often half the real one, or less."]}, "run_times": {"this_property": ["r²SCAN single point with electric field gradients (12 atoms, 243 k-points): 16 s on 4 vCPUs (Intel Xeon).", "r²SCAN single point (12 atoms, 243 k-points): 20 s on 4 vCPUs (Intel Xeon).", "Together these used 2.4 vCPU-minutes."]}}